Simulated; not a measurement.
{"formula": "TiSe", "space_group": "P6_3/mmc", "property": "surface energy and work function", "of": {"face": "(1 0 -1 0)", "termination": "Se, with 2 Ti at 1.02 Å beneath it as cut"}, "method": {"name": "r²SCAN on a slab", "program": "dft", "known_error": "In our r²SCAN tests on four faces of Fe and Ni, work functions were 0.25 to 1.0 eV too low, and Fe's mean surface energy matched measurement; other magnets' are untested."}, "notes": ["The slab was started in the crystal's magnetic order, and no other was tried at the face.", "The surface stress is rough: in our test on one face of a metal, it went from 0.8 to 1.9 N/m with the mesh and the thickness.", "The moments are sizes, for each element's outermost atoms, however deep those lie. Each is within a sphere whose radius is about 0.4 of its atom's shortest bond, so a change in that bond at the face changes the value by that alone.", "The cut breaks 17.0 Ti–Se (2.63 Å) bonds per nm², for the two new faces together.", "The slab is bare and stoichiometric. A learned potential (PET-OMat) chose its cut and starting positions, from which r²SCAN relaxed it. A reconstruction may have been missed, and no other thickness was tried.", "The remaining notes are on the crystal's structure and ground state.", "A real form can lie above another if it is made at high pressure or temperature. DFT can also misrank two forms, as r²SCAN puts rutile above anatase, and hcp Co above bcc.", "A non-collinear magnetic order, of which none was calculated, may be lower.", "Without a U, r²SCAN can turn an insulating sulfide or selenide with moments into a metal, as r²SCAN did GaV₄S₈ in our tests, though most such metals had no gap in HSE06 either."], "caution": "The crystal's structure or ground state is in some doubt; see the notes after the results.", "structure": {"cell": {"a": 3.549, "c": 6.62}, "sites": [["Ti", "2a", 0, 0, 0], ["Se", "2c", "1/3", "2/3", 0.25]], "relaxed_in": "r²SCAN", "starting_structure": "a measured one from the Crystallography Open Database", "slab": {"atoms": 16, "thickness_A": 12.2, "surface_cell": {"a": 3.56, "b": 6.62, "gamma": 90.0}}}, "values": {"surface_energy_J_per_m2": 0.86, "work_function_eV": 4.02, "tensile_surface_stress_averaged_over_directions_N_per_m": 0.1, "outer_atoms_move_out_from_slab_middle_A": {"Se": 0.06}, "moment_within_spheres_of_topmost_atoms_μB": {"Ti": 1.02}, "their_moment_within_spheres_in_the_crystal_μB": {"Ti": 1.02}}, "ground_state": {"method": "r²SCAN", "program": "dft", "energy_above_hull_meV_per_atom": 34, "magnetic_order": "antiferromagnetic"}, "notes_on_the_results": {"notes": ["The remaining notes are on the crystal's structure and ground state.", "Its volume ends 6% larger and its cell's c ends 6% longer than in the measured structure from which it began, which is beyond the usual error.", "The crystal lies 34 meV per atom above another structure of this formula, one built by analogy with a form of TiS, in space group P-6m2.", "Only some starts reach its moments, and DFT often gives such a metal moments that the real one lacks, so this one's may not be real.", "In its magnetic order, a distortion strains the crystal by up to 0.4%, which is averaged out in the structure that is given."]}, "run_times": {"this_property": ["The learned potential PET-OMat, first guess at the structure, which DFT may not use (8 atoms): 9 s on 4 vCPUs (AMD EPYC).", "The learned potential PET-OMat, screening and relaxations of candidate slabs, 3 runs (at most 96 atoms): from 42 s (1 face) to 3.1 min (13 faces) on 16 vCPUs (AMD EPYC), summing to 5.5 min.", "r²SCAN relaxation in a fixed cell, 3 runs (spin-polarised, cell with vacuum): from 47 s (16 atoms, 66 k-points, 5 steps) to 4.2 min (32 atoms, 30 k-points, 6 steps) on 16 vCPUs, summing to 9.1 min.", "r²SCAN single point, 6 runs (spin-polarised): from 20 s (8 atoms, 1,584 k-points) to 3.8 min (32 atoms, 64 k-points, cell with vacuum) on 16 vCPUs (AMD EPYC), summing to 9.3 min.", "r²SCAN single point with band energies (32 atoms, 64 k-points, bands at 20 k-points, spin-polarised, cell with vacuum): 4.1 min on 16 vCPUs (AMD EPYC).", "Together these used 7.5 vCPU-hours.", "These runs were for 3 cuts of its faces together."]}}